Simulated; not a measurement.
{"formula": "WMo2Se6", "space_group": "P-6m2", "property": "band gap", "method": {"name": "HSE06, without phonons or spin–orbit coupling, but for the values that name the coupling", "program": "dft", "known_error": "In our tests on 150 semiconductors to which it gave 1 to 4 eV, HSE06 missed the measured gap by 0.3 eV on average, and was up to about 1 eV too narrow in ionic ones."}, "notes": ["HSE06's band edges were sought on its k-mesh, at points where the ground state's bands lie at or near their edges, and where its own levels pointed to a narrower gap. So a place that symmetry doesn't fix is usually taken from those bands, and is only rough.", "The change that spin–orbit coupling makes to the gap is from HSE06 made self-consistent with it.", "In our tests on 16 gaps under 4 eV, HSE06 with the coupling was 0.2 eV narrower than measured on average, and it can be 1 eV narrower in an ionic crystal.", "Coordinates of k are in the reciprocal axes of the conventional cell."], "values": {"band_gap_eV": 1.48, "gap_type": "indirect", "valence_top_at": "A", "conduction_bottom_at": "near k = (0.18, 0.18, 0)", "least_direct_gap_eV": 1.7, "least_direct_gap_at": "H", "band_gap_with_spin_orbit_eV": 1.35, "least_direct_gap_with_spin_orbit_eV": 1.38}, "structure": {"cell": {"a": 3.303, "c": 20.28}, "sites": [["W", "1a", 0, 0, 0], ["Mo", "2h", "1/3", "2/3", 0.3235], ["Se", "2g", 0, 0, 0.2417], ["Se", "2g", 0, 0, 0.4052], ["Se", "2h", "1/3", "2/3", 0.0821]], "relaxed_in": "r²SCAN+rVV10", "starting_structure": "a calculated one from the Alexandria database"}, "ground_state": {"method": "r²SCAN+rVV10", "program": "dft", "energy_above_hull_meV_per_atom": 9, "band_gap_eV": 1.07, "band_gap_with_spin_orbit_eV": 1.02, "magnetic_order": "none"}, "run_times": {"this_property": ["HSE06 single point with band energies, 2 runs (9 atoms, bands at 3 k-points): 31 s (25 k-points) and 48 s (128 k-points) on 16 vCPUs (AMD EPYC).", "HSE06+SOC single point with band energies (9 atoms, 25 k-points, bands at 3 k-points): 1.8 min on 16 vCPUs (AMD EPYC).", "Together these used 49 vCPU-minutes."]}}